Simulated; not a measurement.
{"formula": "KYBeTe3", "space_group": "Cmcm", "property": "Bader charges", "method": {"name": "r²SCAN+rVV10, with Bader's analysis of the density", "program": "our DFT code", "known_error": "In our tests on over 100 crystals, our DFT code's and VASP's mean charges of an element differed by 0.01 e in the median, and by about 0.3 e at most, in perchlorates, where our DFT code's match a calculation with all the electrons."}, "notes": ["A Bader charge is not an oxidation state: in a salt it's usually smaller, and in an alloy it also counts how the atoms share the space.", "Our own script averages the atoms' charges, and gives any maximum of the density on a bond between two like atoms of a non-metal or metalloid to those atoms.", "The values leave out spin–orbit coupling.", "The remaining notes are on the crystal's structure and ground state.", "The gap in r²SCAN+rVV10 is typically 20 to 30% too narrow, by our tests.", "With spin–orbit coupling a gap in r²SCAN+rVV10 is usually too narrow, so it needn't be nearer the real one than the gap without."], "structure": {"cell": {"a": 4.264, "b": 15.336, "c": 11.543}, "sites": [["K", "4c", 0, 0.2556, 0.25], ["Y", "4a", 0, 0, 0], ["Be", "4c", 0, 0.5392, 0.25], ["Te", "4c", 0, 0.9381, 0.25], ["Te", "8f", 0, 0.3695, 0.5741]], "relaxed_in": "r²SCAN+rVV10", "starting_structure": "a calculated one from the Open Quantum Materials Database"}, "values": {"mean_charges_e": {"K": 0.81, "Y": 1.86, "Be": 1.52, "Te": -1.4}, "mean_basin_volumes_Å3": {"K": 22.3, "Y": 15.9, "Be": 3.5, "Te": 49.0}}, "ground_state": {"method": "r²SCAN+rVV10", "program": "our DFT code", "energy_above_hull_meV_per_atom": 55, "magnetic_order": "none"}, "run_times": {"this_property": ["Our DFT code, r²SCAN+rVV10 single point with Bader charges (12 atoms, 120 k-points): 72 s on 4 vCPUs (Intel Xeon)."]}}